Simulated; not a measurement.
{"formula": "SiS2", "space_group": "I-42d", "property": "Bader charges", "method": {"name": "r²SCAN, with Bader's analysis of the density", "program": "our DFT code", "known_error": "In our tests on over 100 crystals, our DFT code's and VASP's mean charges of an element differed by 0.01 e in the median, and by about 0.3 e at most, in perchlorates, where our DFT code's match a calculation with all the electrons."}, "notes": ["A Bader charge is not an oxidation state: in a salt it's usually smaller, and in an alloy it also counts how the atoms share the space.", "Our own script averages the atoms' charges, and gives any maximum of the density on a bond between two like atoms of a non-metal or metalloid to those atoms.", "The remaining notes are on the crystal's structure and ground state.", "The measured crystal that matches it was made under high pressure, and may be only metastable at normal pressure.", "A real form can lie above another if it is made at high pressure or temperature. DFT can also misrank two forms, as r²SCAN puts rutile above anatase, and hcp Co above bcc.", "The gap in r²SCAN is typically 20 to 30% too narrow, by our tests."], "caution": "The crystal's structure or ground state is in some doubt; see the notes after the results.", "values": {"mean_charges_e": {"Si": 2.67, "S": -1.33}, "mean_basin_volumes_Å3": {"Si": 5.9, "S": 30.6}}, "structure": {"cell": {"a": 5.553, "c": 8.698}, "sites": [["Si", "4a", 0, 0, 0], ["S", "8d", 0.2177, 0.25, 0.125]], "relaxed_in": "r²SCAN", "starting_structure": "a measured one from the Crystallography Open Database"}, "ground_state": {"method": "r²SCAN", "program": "our DFT code", "energy_above_hull_meV_per_atom": 22, "magnetic_order": "none"}, "notes_on_the_results": {"notes": ["The remaining notes are on the crystal's structure and ground state.", "The crystal lies 22 meV per atom above another structure of this formula, one built by analogy with a form of GeS₂, in space group P2_1/c, whose strongest bonds, judged by their lengths, form layers."]}, "run_times": {"this_property": ["Our DFT code, r²SCAN single point with Bader charges (6 atoms, 7×7×7 k-mesh): 5 s on 4 vCPUs (AMD EPYC)."]}}